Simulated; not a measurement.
{"formula": "Ni0.917Mg0.083Ta2O6", "space_group": "P4_2/mnm", "property": "random alloy", "of": {"alloy": "Ni1-xMgxTa2O6", "x": 0.083}, "method": {"name": "r²SCAN+U (U = 2.4 eV on Ni) on a special quasirandom cell of 108 atoms, at 0 K and without the entropy of mixing; the gap is HSE06's without spin–orbit coupling, from that cell's highest filled level to its lowest empty one", "program": "The DFT code, and icet 4.0 for the arrangement", "known_error": "In our tests on 44 magnetic insulators of 3d metals, HSE06 missed the measured gap, mostly an edge of absorption, by 0.7 eV on average, and was usually too wide."}, "notes": ["The gap is that of one small arrangement, whose outermost levels may lie on a few atoms, so it can differ in a larger cell.", "In our tests two codes' mixing energies differed by up to 1.3 meV per atom, which here would be 0.15 eV in the interaction parameter.", "r²SCAN+U can choose the wrong magnetic order for an end member, or give one to a crystal that really has none.", "The cell holds a single Mg atom, so it shows an isolated impurity and no clusters.", "The distances are means over each shared site's 6 nearest atoms."], "structure": {"cell": {"a": 4.729, "c": 9.12}, "sites": [[{"Ni": 0.917, "Mg": 0.083}, "2a", 0, 0, 0], ["Ta", "4e", 0, 0, 0.3315], ["O", "4f", 0.31, 0.31, 0], ["O", "8j", 0.2972, 0.2972, 0.3254]], "relaxed_in": "r²SCAN+U", "starting_structure": "one between the relaxed NiTa2O6 and MgTa2O6, both begun in the structure of NiTa2O6, which is a measured one from the Crystallography Open Database"}, "values": {"band_gap_eV": 4.42, "mixing_energy_meV_per_atom": 0.0, "interaction_parameter_eV_per_shared_site": -0.001, "formation_energy_eV_per_atom": -2.831, "net_spin_moment_μB_per_atom": null, "mean_sizes_of_spin_moments_in_atomic_spheres_μB": {"Ni": 1.71}, "density_g_per_cm3": 8.36, "volume_Å3_per_atom": 11.33, "volume_above_vegards_law_percent": 0.0, "mean_nearest_neighbour_distances_Å": {"Ni–O": 2.09, "Mg–O": 2.09}}, "ground_state": {"method": "r²SCAN+U", "program": "dft", "energy_above_hull_meV_per_atom": 0}, "notes_on_the_results": {"notes": ["The cell's spins were started in the antiferromagnetic order that was found for NiTa2O6. No other start was tried, so a lower state may exist, and a real alloy's spins may be disordered. The mixing energy is taken from each end member's own lowest state, which for MgTa2O6 has no moments.", "The cell's net moment of 0.02 μB per atom doesn't count as a value, since it depends on how this one arrangement shares the atoms between the two directions of spin.", "The structure is the supercell's average, in NiTa2O6's symmetry, and the atoms lie up to 0.02 Å from its sites. A learned potential took the relaxation's first steps, and DFT finished it.", "The formation energy is relative to Ni's fitted energy, hcp Mg, bcc Ta and O₂'s fitted energy.", "The MgTa₂O₆ on the hull lies 6 meV per atom below a measured form, which is in space group P4_2/mnm (COD 2002433)."]}, "run_times": {"this_property": ["r²SCAN+U single point, 9 runs: from 7 s (18 atoms, 75 k-points, light settings) to 1.9 min (18 atoms, 192 k-points, spin-polarised) on 4 vCPUs, summing to 4.7 min.", "r²SCAN+U single point (36 atoms, 32 k-points, spin-polarised, light settings): 9 s on 16 vCPUs (AMD EPYC).", "r²SCAN+U single point (36 atoms, 96 k-points, spin-polarised): 4 s on one H100 GPU.", "r²SCAN+U relaxation (18 atoms, 75 k-points, spin-polarised, 5 steps): 24 s on 4 vCPUs (Intel Xeon Platinum 8259CL).", "r²SCAN+U single point with band energies, 2 runs (36 atoms, 96 k-points, spin-polarised): 5 s (bands at 15 k-points) and 6 s (bands at 54 k-points) on one H100 GPU.", "r²SCAN+U single point with band energies (36 atoms, 24 k-points, bands at 13 k-points, spin-polarised): 29 s on 16 vCPUs (AMD EPYC).", "r²SCAN+U+SOC single point with band energies (36 atoms, 24 k-points, bands at 13 k-points): 19 s on one H100 GPU.", "The learned potential PET-MAD, first guess at the structure, which DFT may not use (18 atoms): 14 s on 4 vCPUs (AMD EPYC).", "r²SCAN single point, 2 runs (18 atoms): 10 s (75 k-points, spin-polarised) and 14 s (192 k-points) on 4 vCPUs (AMD EPYC).", "r²SCAN relaxation (18 atoms, 75 k-points, 6 steps): 13 s on 4 vCPUs (AMD EPYC).", "r²SCAN single point with band energies (18 atoms, 192 k-points, bands at 59 k-points): 8 s on 16 vCPUs (AMD EPYC).", "r²SCAN single point with band energies, 2 runs (18 atoms, 192 k-points): 12 s (bands at 10 k-points) and 12 s (bands at 7 k-points) on 4 vCPUs (AMD EPYC).", "The learned potential PET-OMat, relaxations of the shaken end members, with the choice of their supercell (108 atoms): 64 s on 4 vCPUs (AMD EPYC).", "icet and the learned potential PET-OMat, search for a special quasirandom structure, and its relaxation to start DFT from (108 atoms): 51 s on 4 vCPUs (AMD EPYC).", "r²SCAN+U relaxation (108 atoms, 12 k-points, spin-polarised, 5 steps): 2.8 min on 16 vCPUs (AMD EPYC).", "r²SCAN+U single point (108 atoms, 45 k-points, spin-polarised): 7.8 min on 16 vCPUs (AMD EPYC).", "r²SCAN+U single point with band energies, 3 runs (108 atoms, 45 k-points, spin-polarised): from 8.5 min (bands at 15 k-points) to 13 min (bands at 53 k-points) on 16 vCPUs (AMD EPYC), summing to 34 min.", "HSE06 single point with band energies (108 atoms, 8 k-points, bands at 2 k-points, spin-polarised): 9.3 min on 32 vCPUs (AMD EPYC).", "Together these used 18 vCPU-hours and 34 s of an H100.", "Of these, the runs added for a random alloy's supercell (methods run: r²SCAN+U, a learned potential, r²SCAN, HSE06) used 18 vCPU-hours and 15 s of an H100.", "A calculation may also rest on runs that weren't added for it.", "Its runs, timed or not, include those on its pure end members."]}}